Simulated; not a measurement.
{"formula": "Cm2Ta2O7Cl2", "space_group": "C2/m", "property": "refractive index and optical absorption", "method": {"name": "r²SCAN by independent particles, moved to HSE06's gap, without excitons, local fields, phonons or spin–orbit coupling", "program": "dft", "known_error": "We have no test on magnets, and in our tests on 54 other crystals with direct gaps over 1.2 eV, it missed the refractive index measured below the gap by 3% on average."}, "notes": ["In a magnet one shift for all transitions is crude, and those within an ion's own shell, which colour many such crystals, are missing. If p, d or f levels of Cm form a band edge, spin–orbit coupling mixes them, which can brighten a weak or forbidden transition, though not one that parity forbids, and can shrink the spread between polarisations. r²SCAN misplaces the f levels of Cm, so the transitions from or to them are unreliable.", "Spin–orbit coupling, which is left out, narrows the band gap by an estimated 0.51 eV, and may move the onsets by as much.", "The onsets share the error of HSE06's gap. We have no test on such magnets, and in our tests on four magnetic dioxides of actinides HSE06 missed the measured gap by 0.3 eV on average.", "The remaining notes are on the crystal's structure and ground state.", "Nearly all the compounds of Cm from which the hull is built are copies of like elements' compounds, so a missing competing phase is likelier than usual.", "In a wide-gap oxide of Ti, V, Nb, Ta, Mo or W, the gap in r²SCAN is typically 0 to 15% below the measured edge of absorption, by our tests.", "With spin–orbit coupling a gap in r²SCAN is usually too narrow, so it needn't be nearer the real one than the gap without.", "r²SCAN can choose the wrong magnetic order, or give one to a crystal that really has none."], "values": {"refractive_index_at_long_wavelengths": 2.11, "electronic_permittivity": 4.44, "refractive_index_at_589_nm": 2.15, "refractive_index_at_589_nm_by_polarisation": {"nearly perpendicular to the ab plane": 2.13, "at 3° from a": 2.15, "along b": 2.17}, "birefringence_at_long_wavelengths": 0.026, "birefringence_at_589_nm": 0.033, "abbe_number": 36, "onset_of_direct_absorption_at_1_per_μm_eV": 4.73, "onset_above_band_gap_eV": 0.26, "onset_of_direct_absorption_at_10_per_μm_eV": 5.42, "direct_absorption_at_589_nm_per_μm": 0, "efficiency_of_an_ideal_solar_cell_0.5_μm_thick_by_direct_absorption_percent": 0.0}, "structure": {"cell": {"a": 15.392, "b": 3.913, "c": 6.881, "beta": 113.73}, "sites": [["Cm", "4i", 0.3068, 0, 0.3351], ["Ta", "4i", 0.0346, 0, 0.2991], ["O", "2a", 0, 0, 0], ["O", "4i", 0.0811, 0, 0.6539], ["O", "4i", 0.1755, 0, 0.4321], ["O", "4i", 0.4537, 0, 0.6616], ["Cl", "4i", 0.3214, 0, 0.9337]], "relaxed_in": "r²SCAN", "starting_structure": "a guess, made by putting other elements into another crystal's structure, with its cell estimated from like compounds, by learned potentials and a fit to DFT's volumes"}, "ground_state": {"method": "r²SCAN", "program": "dft", "energy_above_hull_meV_per_atom": 0, "magnetic_order": "antiferromagnetic"}, "notes_on_the_results": {"notes": ["Every transition is moved up by 1.25 eV, which makes the least direct gap 4.53 eV, as in HSE06. The band gap in HSE06 is 4.48 eV, and without phonons nothing is absorbed between the two.", "The transition across r²SCAN's least direct gap is weak: its Kane energy 2|p|²/m is 0.02 eV, as a mean over polarisations. The first transition at that point whose mean Kane energy is 1 eV or more lies 1.99 eV higher.", "Some polarisation reaches 1 per μm at 4.60 eV, and at 4.90 eV all of them do, a spread of 0.30 eV. The first polarisation lies at 21° from b and the last nearly perpendicular to the ab plane, 82° apart. In between, the strongest absorption falls back to 0.99 per μm, at 4.69 eV.", "Up to 12 eV, the mean ε₂, smoothed by 0.1 eV, has peaks of 5.0 at 7.2 eV and 5.8 at 10.7 eV."]}, "run_times": {"this_property": ["HSE06 single point with band energies (26 atoms, 18 k-points, bands at 11 k-points, spin-polarised): 16 min on 16 vCPUs (Intel Xeon).", "r²SCAN single point with independent-particle optics, 2 runs (26 atoms, 120 k-points, spin-polarised): 2.6 min (1 k-point for the optics, 110 empty bands) and 31 min (148 empty bands, k·p interpolation between the k-points) on 16 vCPUs.", "Together these used 13 vCPU-hours."]}}